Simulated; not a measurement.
{"formula": "BaAu9In2", "space_group": "R-3m", "property": "relaxed structure and formation energy", "method": {"name": "r²SCAN", "program": "dft", "known_error": "On alloys and other crystals with few anions or none in our tests, it missed measured formation enthalpies by 0.05 eV per atom and volumes by 1.5% on average. Its competing phases and elements may have used any of our builds. Put on one zero, their energies agreed within 0.13 meV per atom in nine of ten, but about one magnetic run in fifty ended in another state."}, "notes": ["A learned potential took the relaxation's first steps, and DFT finished it. No distortion of lower symmetry was looked for, except any that an order of spins or orbitals brings, so the crystal may be unstable against one.", "The values with spin–orbit coupling rest on a further run, with no atom moved. All the others leave it out.", "The hull is built from a list of measured and predicted phases of these elements, in the same method. Most of those were relaxed by a learned potential and then loosely by DFT, which in a few left the potential's cell as it was.", "In our tests the cohesive energies of 22 transition metals missed by 0.4 eV per atom on average, and a compound carries its elements' errors in proportion.", "The states at the Fermi level are averaged over about 0.1 eV.", "A label such as Au1 counts that element's sites, in the structure's order.", "The formation energy is relative to bcc Ba, fcc Au and tetragonal In.", "Our list of phases has no other structure of this formula, so none was compared."], "values": {"formation_energy_eV_per_atom": -0.275, "energy_above_hull_meV_per_atom": 64, "cohesive_energy_eV_per_atom": 3.41, "band_gap_eV": 0.0, "states_at_fermi_level_per_eV_per_atom": 0.34, "unenhanced_sommerfeld_coefficient_mJ_per_K2_per_mol_of_atoms": 0.79, "density_g_per_cm3": 13.94, "volume_Å3_per_atom": 21.24, "magnetic_order": "none", "formation_energy_with_spin_orbit_eV_per_atom": -0.277, "band_gap_with_spin_orbit_eV": 0.0, "states_at_fermi_level_with_spin_orbit_per_eV_per_atom": 0.37, "dimensions_of_bonding": 3, "is_polar": false, "nearest_neighbours_Å": {"Au–Au": 2.74, "Au–In": 3.12, "Ba–Au": 3.32}, "neighbours": {"Ba": "18 Au (6 at 3.32 and 12 at 3.68 Å) and 2 In at 3.94 Å", "Au1": "6 Au at 2.74 Å and 6 In at 3.36 Å [icosahedron]", "Au2": "9 Au (3 at 2.82, 3 at 2.84 and 3 at 3.32 Å) and 3 Ba at 3.32 Å", "Au3": "7 Au at 2.74 to 2.93 Å, 3 In (1 at 3.12 and 2 at 3.32 Å) and 2 Ba at 3.68 Å [icosahedron]", "In": "12 Au (3 at 3.12, 6 at 3.32 and 3 at 3.36 Å), 3 In at 3.47 Å and 1 Ba at 3.94 Å"}, "lowest_mixture_of_other_formulas": [{"formula": "Ba2Au17", "space_group": "R-3m", "share_of_atoms": 0.452, "formation_energy_eV_per_atom": -0.313, "structure_is_from": "Alexandria"}, {"formula": "AuIn", "space_group": "Cmcm", "share_of_atoms": 0.333, "formation_energy_eV_per_atom": -0.28, "structure_is_from": "our own calculations"}, {"formula": "BaAu5", "space_group": "P6/mmm", "share_of_atoms": 0.214, "formation_energy_eV_per_atom": -0.486, "structure_is_from": "the Materials Project"}], "energy_above_that_mixture_meV_per_atom": 64}, "structure": {"cell": {"a": 5.754, "c": 26.675}, "sites": [["Ba", "3a", 0, 0, 0], ["Au", "3b", 0, 0, 0.5], ["Au", "6c", 0, 0, 0.3338], ["Au", "18h", 0.1637, 0.8363, 0.2474], ["In", "6c", 0, 0, 0.1478]], "relaxed_in": "r²SCAN", "before_relaxation": {"source": "a calculated one from the Alexandria database", "space_group": "R-3m", "cell": {"a": 5.725, "c": 27.766}, "sites": [["Ba", "3a", 0, 0, 0], ["Au", "3b", 0, 0, 0.5], ["Au", "6c", 0, 0, 0.3332], ["Au", "18h", 0.1648, 0.8352, 0.2482], ["In", "6c", 0, 0, 0.1466]]}}, "notes_on_the_results": {"notes": ["No lower state came from starting with parallel spins."]}, "run_times": {"relaxation_and_ground_state": ["The learned potential PET-MAD, first guess at the structure, which DFT may not use (12 atoms): 12 s on 4 vCPUs (AMD EPYC).", "r²SCAN single point, 5 runs (12 atoms): from 29 s (196 k-points, light settings) to 52 s (392 k-points) on 4 vCPUs (Intel Xeon), summing to 3.5 min.", "r²SCAN relaxation, 2 runs (12 atoms): 10 s (392 k-points, 5 steps) and 20 s (196 k-points, 6 steps) on 16 vCPUs.", "r²SCAN single point with band energies (12 atoms, 196 k-points, bands at 98 k-points): 10 s on 16 vCPUs (AMD EPYC).", "r²SCAN single point with density of states (12 atoms, 108 k-points, 864-point k-mesh for the density of states): 25 s on 16 vCPUs (Intel Xeon).", "r²SCAN+SOC single point with density of states (12 atoms, 108 k-points, 864-point k-mesh for the density of states): 43 s on 16 vCPUs (Intel Xeon).", "Together these used 43 vCPU-minutes."]}}